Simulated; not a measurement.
{"what": "the O 1s and Al 2p XPS lines at a defect", "defect": "a vacancy of O", "passivant": "2 H", "place": "1.2 Å into the amorphous Al₂O₃ from interface 1, amorphous Al₂O₃ under amorphous SiO₂", "stack": "amorphous Al₂O₃ on amorphous SiO₂", "series": ["XPS lines: the passivants of one O vacancy (at O118, a vacancy of O) in a stack of amorphous Al₂O₃ on amorphous SiO₂, by the passivant", "XPS lines: 2 H at the O vacancy of amorphous Al₂O₃ in a stack of amorphous Al₂O₃ on amorphous SiO₂, by its depth at interface 1, amorphous Al₂O₃ under amorphous SiO₂"], "model": "The clean cell has 235 atoms and is 11.0 × 11.0 Å in the plane. It repeats 11 Å of amorphous Al₂O₃ and 13 Å of amorphous SiO₂, with no vacuum. The periodic stack has 11 Å of amorphous Al₂O₃ and 13 Å of amorphous SiO₂, with two abrupt interfaces and no hydrogen. Both glasses were melted and quenched together, with walls to keep their cations from mixing, on the learned potential NEP89, and then annealed on the learned potential PET-MAD, while a restraint kept the layers from polarising along the normal. This one was chosen from 8 that r²SCAN relaxed, by their energies, gaps, built-in fields and odd coordinations. r²SCAN aged it by keeping whichever of 140 local disturbances lowered it, and relaxed its atoms and its period at a fixed area. It is one model of many possible local structures.", "method": "XPS binding energies by ΔSCF in VASP 6.6.1, with plane waves to 420 eV and PAW potentials, in the screened hybrid HSE06, the meta-GGA r²SCAN and the GGA PBEsol, each self-consistent. A binding energy is the total energy with one core electron taken from one atom, less the ground state's, with the atoms held. The valence electrons relax about the hole. The hole is spherical and has no spin, and the other core electrons are frozen, so there are no multiplets, spin–orbit splittings, satellites or widths. The structures were relaxed beforehand in our DFT code's HSE06. The runs have the one k-point (¼, ¼, ¼). The electron leaves the cell, and the hole's periodic images are removed by this study's own solution of Komsa and Pasquarello's model, with the layers' calculated optical permittivities. That leaves a lone hole at its nearest interface, with the thick layer on each side going on for ever, and with any layer of under 8.5 Å between them as it is. No layer has free carriers. The defect has the lowest form that a search found near its site, from starts that were built by rule or proposed by learned potentials. It's named as it was built, and its bonds show what it became. Only a few of the added and near atoms have a hole. Most near ones were picked for a bond to an added atom or for the largest change of their potential in our DFT code, so they aren't typical. Each charge has the spin that a search for lower electronic states found in our DFT code, and keeps it with the hole. Of the charges that stayed at the defect, those given are up to three that HSE06 has lowest as the Fermi level crosses the gap of amorphous Al₂O₃, with the one at its top, and the neutral one of a bare O vacancy. None under −4 was tried, and those over +4 only for some impurities and added protons. The defect's own images are removed by that model too, with static permittivities, and its cell is lined up with the clean stack at the far atoms. The PAW files are Al_GW, H, O and Si_GW. VASP's warning from BRMIX comes once, as a charged cell's run starts from neutral atoms' densities, and is harmless there. Where mixing didn't settle, a run went on by direct minimisation, and any error from FEXCP is that first try's.", "known_errors": "Against measurements, this study's HSE06 values (r²SCAN's at metals) were off on average by 0.32 eV (28.4%) in 55 shifts of atoms at interfaces or defects (with the right sign in 50 of the 51 of 0.3 eV or more), 0.33 eV (12.1%) in 16 shifts between layers (with the right sign in 16 of the 16 of 0.3 eV or more) and 0.42 eV (42% of a typical shift of 1 eV) in 38 lines counted from another element's or from a metal's Fermi level. Our marks are 25% with nine right signs in ten for each of the first two groups, and 0.5 eV for the third. By those, the first misses. Without GeO₂'s values, whose miss led us to change Ge's PAW file, the first group was 0.29 eV (26.6%) off, and the first misses. 49 more measured values have no calculated one. A measured peak's assignment to a bonding is itself often inferred, and some were measured on another shell, as Ga's and Ge's 3d. Of the shifts in the first two groups, O's 12 were 0.50 eV (32.1%) off. As a test of the frozen core, HSE06's shifts between gas molecules were set against all-electron ΔSCF in PySCF: O 1s was, on average over 15 shifts, 0.02 eV (1%) off; Al 2p was, on average over 2 shifts, 0.15 eV (12%) off. In r²SCAN, a cell of twice the area moved six shifts in three clean stacks by up to 0.04 eV (4% of a shift of 1 eV), and a 4 × 4 mesh of k-points by up to 0.01. A shift between two layers includes this model's interface dipole. Its error can only be judged from the band offsets, which have the functional's own error too. Over this study's defects the size checks average 0.02, 0.03 and 0.07 eV at charges 0, ±1 and ±2 (about 9, 3 and 6% of the initial-state changes), though far-reaching forms have none. At ±3 and ±4, where few have one, the correction for the defect's images averages 0.4 eV (25%). No higher charge has one, so those are the least sure. ", "notes": ["With the defect in charge +4, the passivant has left the vacancy's neighbours, and bonds only to O77 and O194; 18 bonds beyond the defect's own atoms have formed or broken, so the changes include a rearrangement of the stack; the far atoms' levels scatter by up to 0.25 eV about the model of its charge (25% of a shift of 1 eV), so the correction and line-up that all its values share are less sure.", "With the defect in charge +2, 6 bonds beyond the defect's own atoms have formed or broken, so the changes include a rearrangement of the stack."], "conventions": "A shift is positive where the binding energy is higher, and counts from a layer's mean line in the clean stack: O 1s and Al 2p from that of the amorphous Al₂O₃. A mean line is that of the layer's regular inner atoms, with their mean initial state and the mean screening of up to three of them. A shift's initial-state part is that of the core's Kohn–Sham level in the ground state, and its final-state part is the rest, which comes from how the hole is screened. Each binding energy is calculated as a difference from the same line in a gas, and put on an absolute scale by the measured O 1s at 539.9 eV in H₂O (as given in Huang, J. Chem. Theory Comput., 20, 7990, 2024) and Al 2p at 79.33 eV in Al(C₅H₇O₂)₃ (as given in Schaaf, Lawrence Berkeley Laboratory preprint LBL-4176, 1975, on an old scale that is probably about 0.2 eV low). A shift uses no measured value. The valence edge of amorphous Al₂O₃ is its bulk's, at the layer's middle in the clean stack, in each functional's own bands, and a crystal's includes spin–orbit coupling. Its distance from this cell's last filled level is our DFT code's, with r²SCAN's for PBEsol. A measurement from the Fermi level is higher by that level's height over the edge. An IAO charge is an atom's charge in our DFT code's intrinsic atomic orbitals, in HSE06, without the hole. Atoms keep their numbers in the clean stack. A depth counts from the plane that divides two layers, which an interface's own atoms can lie on either side of. Interface 1 is amorphous Al₂O₃ under amorphous SiO₂. Interface 2 is amorphous Al₂O₃ over amorphous SiO₂. Added atoms follow the last. A change is an atom's binding energy with the defect, less its own in the clean stack. Places in Å count from the defect's centre, with z across the layers.", "mean_lines_of_the_clean_stack": [{"line": "Al 2p", "layer": "amorphous Al₂O₃", "inner_atoms": 24, "of_which_a_hole_counts_in_the_mean": 3, "shift_eV": "the zero", "Al 2p binding energy from the valence edge of amorphous Al₂O₃, eV": {"HSE06": 72.06, "r²SCAN": 72.88, "PBEsol": 73.17}, "standard_deviation_of_their_initial_state_shifts_in_PBEsol_eV": 0.43, "slope_of_the_layer's_initial_state_shifts_along_z_in_PBEsol_eV_per_nm": -0.09, "part of the line that is screening by the other layers, in the continuum model, eV": 0.03}, {"line": "O 1s", "layer": "amorphous Al₂O₃", "inner_atoms": 36, "of_which_a_hole_counts_in_the_mean": 3, "shift_eV": "the zero", "O 1s binding energy from the valence edge of amorphous Al₂O₃, eV": {"HSE06": 528.57, "r²SCAN": 529.46, "PBEsol": 529.8}, "standard_deviation_of_their_initial_state_shifts_in_PBEsol_eV": 0.51, "slope_of_the_layer's_initial_state_shifts_along_z_in_PBEsol_eV_per_nm": -0.09, "part of the line that is screening by the other layers, in the continuum model, eV": 0.03}, {"line": "O 1s", "layer": "amorphous SiO₂", "inner_atoms": 33, "of_which_a_hole_counts_in_the_mean": 3, "shift_eV": {"HSE06": 0.68, "r²SCAN": 0.68, "PBEsol": 0.68}, "O 1s binding energy from the valence edge of amorphous Al₂O₃, eV": {"HSE06": 529.25, "r²SCAN": 530.14, "PBEsol": 530.48}, "standard_deviation_of_their_initial_state_shifts_in_PBEsol_eV": 0.16, "slope_of_the_layer's_initial_state_shifts_along_z_in_PBEsol_eV_per_nm": -0.02, "part of the line that is screening by the other layers, in the continuum model, eV": -0.04}], "the_same_atoms_in_the_clean_stack": [{"atom": "O77", "place": "0.3 Å into the amorphous SiO₂ from interface 1", "bonds_angstrom": {"Si148": 1.645, "Al22": 1.856, "Al8": 1.994}, "bond_angles_degrees": [95, 115, 139], "iao_charge": -0.9, "O 1s shift, eV": {"HSE06": 0.32, "r²SCAN": 0.32, "PBEsol": 0.31}, "parts_of_PBEsol's_shift_eV": {"initial_state": 0.14, "final_state": 0.17}}, {"atom": "O125", "place": "3.1 Å into the amorphous Al₂O₃ from interface 1", "bonds_angstrom": {"Al32": 1.773, "Al9": 1.874, "Al8": 1.877}, "bond_angles_degrees": [106, 107, 111], "iao_charge": -0.89, "O 1s shift, eV": {"HSE06": -0.42, "r²SCAN": -0.42, "PBEsol": -0.41}, "parts_of_PBEsol's_shift_eV": {"initial_state": -0.27, "final_state": -0.14}}, {"atom": "Al22", "place": "0.1 Å into the amorphous Al₂O₃ from interface 1", "bonds_angstrom": {"O121": 1.768, "O77": 1.856, "O129": 1.86, "O118": 1.876, "O219": 1.926}, "iao_charge": 1.31, "Al 2p shift, eV": {"HSE06": 0.03, "r²SCAN": 0.03, "PBEsol": 0.01}, "parts_of_PBEsol's_shift_eV": {"initial_state": -0.07, "final_state": 0.08}}], "with_the_defect": [{"charge": "+4", "net_spin_moment_mu_B": 0, "Fermi levels at which our DFT code's HSE06 has it lowest of the charges that stayed at the defect, in eV over the valence edge of amorphous Al₂O₃ where that layer comes nearest, in a gap of 5.44 eV": [0.0], "place": "1.4 Å into the amorphous Al₂O₃ from interface 1", "new_bonds_angstrom": {"Al2–O110": 1.9, "Al3–O74": 2.06, "Al4–O196": 2.24, "Al6–O62": 2.1, "Al8–O58": 1.91, "Al8–O218": 1.99, "Al11–O121": 1.86, "Al13–O178": 1.87, "Al16–O123": 1.83, "Al18–O92": 2.12, "Al22–O54": 1.94, "Al35–O59": 2.13, "Al36–O89": 1.95, "Al44–O175": 2.04, "O77–H236": 0.97, "O194–H237": 1.0}, "broken_bonds_angstrom": {"Al4–O178": 3.07, "Al6–O86": 2.39, "Al8–O77": 4.16, "Al8–O116": 3.51, "Al25–O175": 2.49, "Al29–O123": 2.85, "Al30–O194": 3.18, "Al37–O197": 3.05}, "atoms_with_a_hole": [{"atom": "O77", "which": "bonded to the added H", "place": "0.5 Å into the amorphous SiO₂ from interface 1", "bonds_angstrom": {"H236": 0.967, "Si148": 1.682, "Al22": 2.013}, "bond_angles_degrees": [106, 115, 128], "iao_charge": -0.77, "O 1s shift, eV": {"HSE06": 4.18, "r²SCAN": 4.14, "PBEsol": 3.9}, "parts_of_PBEsol's_shift_eV": {"initial_state": 3.3, "final_state": 0.6}, "change_eV": {"HSE06": 3.86, "r²SCAN": 3.81, "PBEsol": 3.6}, "parts_of_PBEsol's_change_eV": {"initial_state": 3.16, "final_state": 0.44}}, {"atom": "O125", "which": "2.4 Å from the defect's centre", "place": "3.0 Å into the amorphous Al₂O₃ from interface 1", "bonds_angstrom": {"Al32": 1.755, "Al8": 1.767, "Al9": 1.995}, "bond_angles_degrees": [101, 125, 134], "iao_charge": -0.88, "O 1s shift, eV": {"HSE06": 1.78, "r²SCAN": 1.77, "PBEsol": 1.68}, "parts_of_PBEsol's_shift_eV": {"initial_state": 1.81, "final_state": -0.13}, "change_eV": {"HSE06": 2.19, "r²SCAN": 2.19, "PBEsol": 2.09}, "parts_of_PBEsol's_change_eV": {"initial_state": 2.08, "final_state": 0.01}}, {"atom": "Al22", "which": "4.0 Å from the defect's centre", "place": "at interface 1", "bonds_angstrom": {"O129": 1.808, "O219": 1.818, "O54": 1.941, "O121": 1.945, "O77": 2.013}, "iao_charge": 1.36, "Al 2p shift, eV": {"HSE06": 3.27, "r²SCAN": 3.22, "PBEsol": 2.97}, "parts_of_PBEsol's_shift_eV": {"initial_state": 2.92, "final_state": 0.05}, "change_eV": {"HSE06": 3.24, "r²SCAN": 3.19, "PBEsol": 2.96}, "parts_of_PBEsol's_change_eV": {"initial_state": 2.99, "final_state": -0.03}}], "near_atoms_angstrom": {"O116": [-0.68, -1.22, -1.2], "H236": [-1.23, -1.28, 1.27], "O86": [0.89, -1.74, 1.07], "Al8": [-0.12, 2.19, -0.63], "O125": [-1.23, 1.23, -1.61], "O77": [-1.7, -0.72, 1.9], "Al13": [2.79, 1.96, -0.37], "O129": [-2.97, -1.93, 0.12], "Si148": [-1.02, -0.62, 3.43], "Al32": [-2.94, 1.34, -1.97], "O194": [3.74, 0.42, -0.59], "O179": [-3.39, -0.35, -1.94], "Al22": [-3.65, -0.88, 1.42], "O121": [-3.59, 1.0, 1.92], "Al2": [4.05, -1.34, -0.09], "H237": [4.21, 0.54, -1.46], "O122": [-1.61, -3.63, 2.13], "Al11": [-4.14, 2.35, 0.76], "O60": [-4.25, 2.1, -0.96], "Al19": [-5.0, -0.67, -2.56], "O112": [5.23, -1.78, -1.35], "O177": [5.11, 0.87, -2.71], "Al30": [5.44, 2.55, -2.22]}, "PBEsol's initial-state changes of the near atoms' lines, with no hole, eV": {"O116 1s": 1.05, "O86 1s": 1.63, "Al8 2p": 1.86, "O77 1s": 3.16, "Al13 2p": 2.43, "O129 1s": 1.92, "Si148 2p": 2.61, "Al32 2p": 0.71, "O194 1s": 2.38, "O179 1s": 1.69, "Al22 2p": 2.99, "O121 1s": 4.27, "Al2 2p": 2.59, "O122 1s": 1.95, "Al11 2p": 1.98, "O60 1s": 1.6, "Al19 2p": 1.66, "O112 1s": 1.21, "O177 1s": 2.18, "Al30 2p": 1.21}}, {"charge": "+2", "net_spin_moment_mu_B": 0, "place": "1.8 Å into the amorphous Al₂O₃ from interface 1", "new_bonds_angstrom": {"Al11–O121": 1.96, "Al11–H237": 1.85, "Al15–O217": 1.98, "Al19–O106": 2.11, "Al22–H237": 1.69, "Al32–O177": 2.11, "O125–H236": 1.0}, "broken_bonds_angstrom": {"Al9–O125": 3.04, "Al20–O175": 2.54, "Al47–O116": 2.61}, "atoms_with_a_hole": [{"atom": "O77", "which": "2.8 Å from the defect's centre", "place": "0.1 Å into the amorphous SiO₂ from interface 1", "bonds_angstrom": {"Si148": 1.687, "Al8": 1.867, "Al22": 1.884}, "bond_angles_degrees": [109, 115, 130], "iao_charge": -0.88, "O 1s shift, eV": {"HSE06": 2.03, "r²SCAN": 2.01, "PBEsol": 1.91}, "parts_of_PBEsol's_shift_eV": {"initial_state": 1.76, "final_state": 0.15}, "change_eV": {"HSE06": 1.71, "r²SCAN": 1.69, "PBEsol": 1.6}, "parts_of_PBEsol's_change_eV": {"initial_state": 1.62, "final_state": -0.02}}, {"atom": "O125", "which": "bonded to the added H", "place": "2.6 Å into the amorphous Al₂O₃ from interface 1", "bonds_angstrom": {"H236": 0.996, "Al8": 1.847, "Al32": 1.916}, "bond_angles_degrees": [104, 110, 146], "iao_charge": -0.79, "O 1s shift, eV": {"HSE06": 2.18, "r²SCAN": 2.17, "PBEsol": 2.02}, "parts_of_PBEsol's_shift_eV": {"initial_state": 1.88, "final_state": 0.14}, "change_eV": {"HSE06": 2.6, "r²SCAN": 2.59, "PBEsol": 2.42}, "parts_of_PBEsol's_change_eV": {"initial_state": 2.15, "final_state": 0.27}}, {"atom": "Al22", "which": "bonded to the added H", "place": "0.3 Å into the amorphous Al₂O₃ from interface 1", "bonds_angstrom": {"H237": 1.687, "O219": 1.821, "O77": 1.884, "O121": 1.911, "O129": 1.919}, "iao_charge": 1.22, "Al 2p shift, eV": {"HSE06": 1.65, "r²SCAN": 1.62, "PBEsol": 1.5}, "parts_of_PBEsol's_shift_eV": {"initial_state": 1.64, "final_state": -0.14}, "change_eV": {"HSE06": 1.62, "r²SCAN": 1.59, "PBEsol": 1.49}, "parts_of_PBEsol's_change_eV": {"initial_state": 1.71, "final_state": -0.22}}], "near_atoms_angstrom": {"O125": [0.96, 0.23, -0.77], "H237": [-1.08, -0.76, 0.26], "Al11": [-1.44, 0.95, 0.89], "H236": [1.34, 1.15, -0.85], "Al32": [-0.59, 0.08, -1.88], "Al8": [1.95, -0.53, 0.6], "O60": [-1.62, 1.22, -0.93], "O64": [-0.13, 2.25, 0.85], "Al22": [-0.66, -1.82, 1.51], "O121": [-0.95, -0.16, 2.42], "O179": [-0.51, -1.66, -2.06], "O77": [1.16, -1.6, 1.91], "O207": [2.01, 0.96, 1.66], "O129": [-0.02, -3.11, 0.25], "O58": [1.86, 2.7, -1.11], "Al31": [0.32, 3.44, -0.53], "O223": [0.0, 0.74, -3.43], "O54": [-3.25, -1.58, 1.39], "O112": [-2.78, -2.64, -1.11], "Al2": [-3.93, -1.66, -0.2], "Al33": [2.71, 2.67, -2.69]}, "PBEsol's initial-state changes of the near atoms' lines, with no hole, eV": {"O125 1s": 2.15, "Al11 2p": 1.14, "Al32 2p": 1.05, "Al8 2p": 1.17, "O60 1s": 0.53, "O64 1s": 0.84, "Al22 2p": 1.71, "O121 1s": 2.42, "O179 1s": 0.95, "O77 1s": 1.62, "O207 1s": 1.1, "O129 1s": 1.24, "O58 1s": 1.18, "Al31 2p": 1.11, "O223 1s": 0.86, "O54 1s": 1.05, "O112 1s": 0.8, "Al2 2p": 0.83, "Al33 2p": 0.65}}, {"charge": "0", "net_spin_moment_mu_B": 0, "Fermi levels at which our DFT code's HSE06 has it lowest of the charges that stayed at the defect, in eV over the valence edge of amorphous Al₂O₃ where that layer comes nearest, in a gap of 5.44 eV": [3.24, 5.44], "place": "1.3 Å into the amorphous Al₂O₃ from interface 1", "new_bonds_angstrom": {"Al8–H236": 1.68, "Al11–O121": 1.93, "Al11–H237": 1.8, "Al22–H236": 1.87, "Al22–H237": 1.75}, "atoms_with_a_hole": [{"atom": "O77", "which": "2.7 Å from the defect's centre", "place": "0.3 Å into the amorphous SiO₂ from interface 1", "bonds_angstrom": {"Si148": 1.631, "Al22": 1.838, "Al8": 2.154}, "bond_angles_degrees": [93, 118, 140], "iao_charge": -0.91, "O 1s shift, eV": {"HSE06": 0.02, "r²SCAN": 0.03, "PBEsol": 0.02}, "parts_of_PBEsol's_shift_eV": {"initial_state": -0.03, "final_state": 0.05}, "change_eV": {"HSE06": -0.3, "r²SCAN": -0.29, "PBEsol": -0.29}, "parts_of_PBEsol's_change_eV": {"initial_state": -0.17, "final_state": -0.12}}, {"atom": "O125", "which": "3.0 Å from the defect's centre", "place": "3.1 Å into the amorphous Al₂O₃ from interface 1", "bonds_angstrom": {"Al32": 1.778, "Al9": 1.873, "Al8": 1.89}, "bond_angles_degrees": [103, 105, 113], "iao_charge": -0.89, "O 1s shift, eV": {"HSE06": -0.4, "r²SCAN": -0.4, "PBEsol": -0.39}, "parts_of_PBEsol's_shift_eV": {"initial_state": -0.14, "final_state": -0.25}, "change_eV": {"HSE06": 0.01, "r²SCAN": 0.02, "PBEsol": 0.01}, "parts_of_PBEsol's_change_eV": {"initial_state": 0.14, "final_state": -0.13}}, {"atom": "Al22", "which": "bonded to the added H", "place": "0.3 Å into the amorphous Al₂O₃ from interface 1", "bonds_angstrom": {"H237": 1.75, "O77": 1.838, "O129": 1.859, "H236": 1.871, "O219": 1.887, "O121": 1.909}, "iao_charge": 1.17, "Al 2p shift, eV": {"HSE06": 0.03, "r²SCAN": 0.02, "PBEsol": -0.03}, "parts_of_PBEsol's_shift_eV": {"initial_state": 0.15, "final_state": -0.18}, "change_eV": {"HSE06": 0.0, "r²SCAN": -0.01, "PBEsol": -0.04}, "parts_of_PBEsol's_change_eV": {"initial_state": 0.22, "final_state": -0.26}}], "near_atoms_angstrom": {"H236": [0.8, 0.17, -0.11], "H237": [-1.15, -0.39, 0.04], "Al22": [0.09, -1.17, 1.0], "Al11": [-0.8, 1.35, 0.35], "O121": [-0.29, 0.43, 1.98], "O60": [-0.86, 1.62, -1.51], "Al32": [0.5, 0.75, -2.3], "Al8": [0.08, -0.06], "O179": [0.16, -0.97, -2.38], "O129": [0.58, -2.51, -0.2], "O77": [1.83, -1.12, 1.6], "O64": [0.47, 2.79, 0.32], "O125": [2.21, 0.68, -1.83], "O207": [2.62, 1.53, 1.07], "O57": [-2.19, 2.14, 1.0], "O219": [-0.52, -2.61, 2.05], "O116": [2.91, -1.56, -1.1], "O112": [-2.28, -2.1, -1.68], "O54": [-1.19, 0.92], "Al2": [-3.49, -1.18, -0.76], "O194": [-3.7, 0.48, -1.32]}, "PBEsol's initial-state changes of the near atoms' lines, with no hole, eV": {"Al22 2p": 0.22, "Al11 2p": 0.13, "O121 1s": 1.23, "O60 1s": -0.06, "Al32 2p": -0.02, "Al8 2p": -0.18, "O179 1s": 0.16, "O129 1s": 0.1, "O77 1s": -0.17, "O64 1s": -0.11, "O125 1s": 0.14, "O207 1s": 0.03, "O57 1s": -0.37, "O219 1s": 0.19, "O116 1s": 0.07, "O112 1s": 0.0, "O54 1s": -0.55, "Al2 2p": -0.26, "O194 1s": -0.02}}], "agreement_of_the_functionals_on_the_changes": {"margin": 0.1, "all methods": {"on_each_atom's_sign": {"agree": 7, "disagree": 0, "too_close_to_tell": 2}, "on_each_pair's_order": {"agree": 34, "disagree": 0, "too_close_to_tell": 2}}, "r²SCAN against HSE06": {"on_each_atom's_sign": {"agree": 7, "disagree": 0, "too_close_to_tell": 2}, "on_each_pair's_order": {"agree": 34, "disagree": 0, "too_close_to_tell": 2}, "mean_difference": -0.0167, "mean_absolute_difference_as_percent_of_the_mean_size": 1.2, "mean_absolute_difference_in_changes_between_atoms_as_percent_of_their_mean_size": 1.5}, "PBEsol against HSE06": {"on_each_atom's_sign": {"agree": 7, "disagree": 0, "too_close_to_tell": 2}, "on_each_pair's_order": {"agree": 34, "disagree": 0, "too_close_to_tell": 2}, "mean_difference": -0.121, "mean_absolute_difference_as_percent_of_the_mean_size": 7.1, "mean_absolute_difference_in_changes_between_atoms_as_percent_of_their_mean_size": 7.0}}, "median minutes for one hole on 32 CPUs, with each functional starting from the last one's orbitals": {"PBEsol": 2.9, "r²SCAN": 3.1, "HSE06": 13.1}, "run_times": ["single points of the ground state in VASP, in PBEsol, then r²SCAN, then HSE06, 4 runs (235 to 236 atoms): 1,136 to 1,956 s each on 32 vCPUs (AMD EPYC, Intel Xeon).", "single points with a core hole in VASP, in PBEsol, then r²SCAN, then HSE06, 21 runs (235 to 236 atoms): 880 to 1,622 s each on 32 vCPUs (AMD EPYC, Intel Xeon)."]}